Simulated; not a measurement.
{"formula": "Ba3Fe2SnO9", "space_group": "P-3m1", "property": "magnetocrystalline anisotropy and orbital moments", "method": {"name": "r²SCAN with spin–orbit coupling, by second variation with a local stand-in for r²SCAN's exchange–correlation kernel in the spins' response", "program": "dft", "known_error": "On 20 ferromagnetic metals in our tests, given their measured structures and orders, it had the measured easy direction for 15 and the anisotropy constant within a factor of two for 10, but another order can reverse its sign."}, "notes": ["The finest k-mesh has 1,944 points, with 114 empty bands and a smearing of 0.1 eV.", "An element's sites are numbered as they come in the structure.", "The remaining notes are on the crystal's structure and ground state.", "r²SCAN+U can choose the wrong magnetic order, or give one to a crystal that really has none."], "caution": "The crystal's structure or ground state is in some doubt; see the notes after the results.", "values": {"anisotropy_constant_MJ_per_m3": null}, "structure": {"cell": {"a": 5.692, "c": 6.957}, "sites": [["Ba", "1a", 0, 0, 0], ["Ba", "2d", "1/3", "2/3", 0.3288], ["Fe", "2d", "1/3", "2/3", 0.8351], ["Sn", "1b", 0, 0, 0.5], ["O", "3e", 0.5, 0, 0], ["O", "6i", 0.1706, 0.8294, 0.6725]], "relaxed_in": "r²SCAN+U (U = 2.5 eV on Fe)", "starting_structure": "a calculated one from the Alexandria database"}, "ground_state": {"method": "r²SCAN+U", "program": "dft", "energy_above_hull_meV_per_atom": 51, "magnetic_order": "ferromagnetic"}, "notes_on_the_results": {"notes": ["None of the figures below is given as a value, since it is an oxide or a halide that comes out as a metal, which is often false and then spoils the anisotropy.", "Spin–orbit coupling is added to the collinear state by second variation. In r²SCAN the spin moments within atomic spheres are Fe 3.33, O1 0.05, O2 0.09 μB. This calculation leaves out the U, so its moments and gap differ from the ground state's. The net spin moment gives μ₀M = 0.48 T.", "The spins come out lying in the plane at right angles to c. Along c they cost 0.0006 meV per magnetic atom more, so K = −0.0011 MJ/m³, to within about 0.0013 from the k-points and their smearing.", "Orbital moments within atomic spheres, in second variation, with the spins along c and then along a, and positive where parallel to the atom's spin: Fe 0.011 and 0.011 μB.", "The remaining notes are on the crystal's structure and ground state.", "The ground state's Fermi level lies about 1.4 eV below a gap of about 0.4 eV, with 2 holes between them for every 15 atoms.", "The crystal comes out as a metal with its U, which suits insulators: a U favours moments, and an order of charges or orbitals that would open a gap can be missed."]}, "run_times": {"this_property": ["r²SCAN single point with force-theorem magnetic anisotropy, 2 runs (15 atoms, 243 k-points, spin-polarised): 30 s and 82 s (1,944-point k-mesh for the non-self-consistent bands) on 16 vCPUs (AMD EPYC).", "pymatgen, Ewald sums of magnetic dipoles: 2 s on 4 vCPUs (AMD EPYC).", "Together these used 30 vCPU-minutes."]}}